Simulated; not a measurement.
{"formula": "ThMgHg", "space_group": "P-62m", "property": "electric field gradients and quadrupole couplings", "method": {"name": "r²SCAN", "program": "dft", "known_error": "These runs use's own PAW data, which differ from the ground state's."}, "notes": ["The gradients are for atoms at rest. Vzz is the tensor's principal value of largest size. A coupling is the size of eQVzz/h, for the isotope's tabulated quadrupole moment Q (Stone, IAEA, INDC(NDS)-0833, 2021). A site's number counts its element's sites in the structure's order.", "Spin–orbit coupling is left out, which can move the gradients at and beside Th and Hg. In our tests it moved some heavy elements' by next to nothing, and Bi's in Bi₂Se₃ by over half."], "caution": "Some of these results are doubtful; see the notes after them.", "structure": {"cell": {"a": 7.552, "c": 4.691}, "sites": [["Th", "3f", 0.4242, 0, 0], ["Mg", "3g", 0.7599, 0, 0.5], ["Hg", "1a", 0, 0, 0], ["Hg", "2d", "1/3", "2/3", 0.5]], "relaxed_in": "r²SCAN", "starting_structure": "a calculated one from the Open Quantum Materials Database"}, "values": {"sites": {"Th": {"Vzz_1e21_V_per_m2": 27.6, "asymmetry": 0.4, "isotope": "229Th", "quadrupole_coupling_size_MHz": 2077, "highest_NQR_line_MHz": 606}, "Mg": {"Vzz_1e21_V_per_m2": -0.4, "asymmetry": 0.67, "isotope": "25Mg", "quadrupole_coupling_size_MHz": 1.91, "highest_NQR_line_MHz": 0.533}, "Hg1": {"Vzz_1e21_V_per_m2": -9.74, "asymmetry": 0.0, "Vzz_axis": "along c", "isotope": "201Hg", "quadrupole_coupling_size_MHz": 91.1, "highest_NQR_line_MHz": 45.6}, "Hg2": {"Vzz_1e21_V_per_m2": -10.3, "asymmetry": 0.0, "Vzz_axis": "along c", "isotope": "201Hg", "quadrupole_coupling_size_MHz": 96.4, "highest_NQR_line_MHz": 48.2}}}, "ground_state": {"method": "r²SCAN", "program": "dft", "energy_above_hull_meV_per_atom": 0, "magnetic_order": "none"}, "notes_on_the_results": {"notes": ["At Th and Mg, a coarser mesh of k-points may change the gradient by up to a quarter, or by 0.04 × 10²¹ V/m² where it is small.", "We haven't compared a gradient at Th, Hg1 and Hg2 with measurement, so the known error doesn't cover it."]}, "run_times": {"this_property": ["r²SCAN single point with electric field gradients (9 atoms, 2,178 k-points): 1.8 min on 4 vCPUs (Intel Xeon).", "r²SCAN single point with electric field gradients on a coarser k-mesh as a check (9 atoms, 1,134 k-points): 72 s on 4 vCPUs (Intel Xeon).", "Together these used 12 vCPU-minutes."]}}